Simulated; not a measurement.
{"formula": "Nb2V3Mn", "space_group": "R-3m", "property": "magnetic moments under pressure", "method": {"name": "r²SCAN, from cells of slightly less and more volume with the shape and atoms relaxed, at 0 K", "program": "dft", "known_error": "In our tests of r²SCAN on three strongly magnetic metals, the net moment's fall with pressure was within 12% of the measured one in two of them, but three times too small in YFe₂, and in 29 crystals whose d ln m/d ln V was 1 or more, another meta-GGA found no magnetic order in half, and typically differed by a factor of two in the rest."}, "caution": "Some of these results are doubtful; see the notes after them.", "values": {"log_moment_slope_with_log_volume": null, "hydrostatic_bulk_modulus_GPa": 173}, "structure": {"cell": {"a": 5.044, "c": 11.937}, "sites": [["Nb", "6c", 0, 0, 0.3745], ["V", "9d", 0.5, 0, 0.5], ["Mn", "3a", 0, 0, 0]], "relaxed_in": "r²SCAN", "starting_structure": "a calculated one from the Alexandria database"}, "ground_state": {"method": "r²SCAN", "program": "dft", "energy_above_hull_meV_per_atom": 0, "magnetic_order": "antiferromagnetic", "kind_of_order_is_decided_in_this_method": false}, "notes_on_the_results": {"notes": ["With 2% less and more volume (steps of 0.02 in ln V), and the shape and atoms relaxed, in the same magnetic order, the pressure changes by +3.83 and −3.10 GPa, which is a bulk modulus of 173 GPa. Each 1% of volume changes a by 0.25% and c by 0.51%.", "The moments are lost when squeezed, so no slope is given. From the squeezed cell to the stretched one, the integral of the spin density's size is 0.000, 0.273 and 0.440 μB per atom.", "Its elastic constants didn't settle whether the structure is mechanically stable, and these results are for it with its symmetry kept.", "The remaining notes are on the crystal's structure and ground state.", "The magnetic order is undecided, since the lowest states are too close to rank with confidence. DFT often gives a metal weak moments that the real one lacks, so this one's may not be real."]}, "run_times": {"this_property": ["r²SCAN relaxation in a fixed cell, 11 runs (12 atoms, 500 k-points, spin-polarised): from 29 s (1 step) to 80 s (2 steps) on 16 vCPUs (AMD EPYC), summing to 9.8 min."]}}